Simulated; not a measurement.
{"material": "amorphous SiO₂/largely crystalline HfO₂ with an oxide layer of 75% Ge and 25% Nb", "family": "dipole layers between amorphous silica and largely crystalline hafnia", "design": {"dopant": "Nb", "codopant": "Ge", "share": 75}, "added_cations_1e14_per_cm2": {"Ge": 5.44, "Nb": 1.81}, "method": "Learned potentials made this structure. NEP89 quenched the two films, and PET-MAD relaxed them, and then, with every mass set to 25 u, melted the middle of the stack at 5000 K, held it at 3200 K for 4.5 ps, cooled it to 1400 K in 9 ps and then to 100 K, and relaxed it. r²SCAN at 500 eV (PAW, Γ point, dipole correction) then relaxed it for up to 12 steps, towards 0.12 eV/Å. Atoms tagged 0 stayed where the potentials put them, and those tagged 2 moved as one body. The undoped stacks' and crystalline oxides' values were calculated beforehand in the DFT code, with the same PAW files. A threshold shift is the vacuum step of a blank, which is the same stack with a layer of HfO₂, less this stack's.", "check_against_measurements": "This method missed its check: for six elements, differences between mean shifts were 0.32 V off, where 0.25 was allowed and predicting no change gives 0.44. That supports a large change's direction, and not its size. The other quantities are unchecked. No measured shift was compared for Ge. No measured shift was compared for Nb.", "limits": "There is no silicon channel, gate metal or fixed charge, and the layer was put at the interface by hand. The potentials have no explicit long-range electrostatics. PET-MAD's energies favour large dipoles more than r²SCAN's do, so it probably exaggerates differences between layers. The slab's free faces can set its gap. The melt's height is fixed by an assumed volume for each oxide, which the added thickness mostly repeats.", "note": "This is one small glass. Its step scatters from glass to glass by 0.6 to 1.2 V, depending on the layer, so only the mean of many is a prediction. A state's shares are as the DFT code divides it among the atoms, and another division would give other shares.", "zero_of_the_shifts": "The blank only adds HfO₂ to HfO₂, which should shift nothing, yet its vacuum step lies 0.26 ± 0.05 V from that of the stack with no layer, for an unknown cause. So the zero of these shifts is unsure by about that much, and those from the blank were mostly more negative than the measured ones. This layer's mean shift is negative from the blank and positive from the stack with no layer, so the calculation doesn't show which way it moves a threshold.", "threshold_shift_of_all_cells_V": {"mean": -0.084, "standard_error": 0.078, "cells": 128, "mean_from_the_stack_with_no_layer": 0.18}, "r2SCAN": {"vacuum_step_hafnia_less_silica_eV": -1.438, "slab_gap_eV": 3.627, "highest_filled_state_shares": {"O": 0.95, "Si": 0.0, "Hf": 0.05, "Nb": 0.0, "Ge": 0.0}, "lowest_empty_state_shares": {"O": 0.33, "Si": 0.02, "Hf": 0.03, "Nb": 0.62, "Ge": 0.0}, "threshold_shift_V": 0.383, "largest_force_left_eV_per_angstrom": 0.117, "dopants": {"Ge": {"effective_coordination_number": 4.08, "oxygen_bond_angstrom": 1.757, "share_of_its_oxygens_on_Si": 0.38, "share_of_its_oxygens_on_Hf": 0.43}, "Nb": {"effective_coordination_number": 4.2, "oxygen_bond_angstrom": 1.881, "share_of_its_oxygens_on_Si": 0.33, "share_of_its_oxygens_on_Hf": 0.44}}, "Si_O_Si_bridges": 40, "oxygens_on_one_Si": 16, "O_O_bonds": 0}, "structure_from_the_learned_potentials": {"cell_angstrom": [10.5, 10.5, 29.0], "elements": "O Si O O O Si Si Si Si O O Si O O Si O O Si O O O Si O O O O O Si Si Si O O O O O Si O Si O Si O O O Si Si O O O Si Si O O Si O Si O O O O O O Si O O Si O O O O O O Si Hf O O Hf O Hf O Hf O O Hf O Hf O O O O O Hf Hf Hf O O Hf O O O Hf O Hf O Hf O O O O Hf Hf Hf Hf O Hf O O O Hf O O O O O Hf O Hf O O O O Hf O O O O Hf O O O O O Hf O O Nb Ge O Nb O O O O O O O Ge O Ge O O Ge Ge Ge O O O O O O", "tags": "0001011010000111101011011110001101000101110000011001111010000110010101112222112111222211111122212211222211112211122221122121221111122111212222111111111111111111111111111", "positions_angstrom": [[9.705, 2.914, 5.107], [5.353, 4.503, 6.518], [2.316, 9.972, 5.632], [6.176, 3.8, 10.383], [0.91, 6.389, 7.448], [5.112, 6.699, 15.295], [5.539, 6.826, 12.959], [0.956, 6.766, 5.849], [1.54, 8.514, 10.908], [6.154, 0.969, 7.714], [7.594, 1.298, 5.545], [10.492, 2.656, 8.258], [0.578, 3.699, 7.162], [10.453, 8.357, 11.152], [5.649, 2.338, 10.765], [1.882, 7.29, 9.918], [1.828, 9.924, 10.115], [9.18, 1.547, 5.884], [5.428, 9.795, 9.644], [6.654, 5.392, 6.139], [0.073, 0.352, 16.048], [3.069, 9.861, 13.07], [1.204, 1.643, 8.636], [0.06, 2.384, 13.02], [4.187, 6.286, 13.938], [6.954, 1.365, 10.761], [9.019, 5.991, 10.094], [7.882, 5.614, 7.144], [3.874, 9.891, 6.169], [2.011, 6.292, 8.634], [0.609, 5.086, 11.343], [6.436, 6.346, 9.744], [5.508, 2.968, 6.001], [3.421, 5.461, 11.504], [10.183, 0.298, 5.534], [0.75, 9.684, 6.097], [4.953, 0.424, 5.466], [7.903, 7.016, 9.464], [9.308, 1.839, 7.482], [2.126, 4.688, 10.972], [9.823, 10.486, 9.647], [1.402, 2.68, 15.512], [0.666, 5.363, 5.025], [6.073, 1.426, 6.148], [3.725, 6.947, 6.331], [9.153, 5.271, 6.3], [5.13, 4.514, 8.139], [2.134, 4.806, 9.322], [9.689, 4.634, 10.709], [10.303, 4.247, 5.841], [4.221, 5.457, 5.874], [9.953, 3.46, 9.586], [0.83, 0.102, 9.041], [9.294, 7.24, 18.629], [6.298, 4.82, 9.201], [3.804, 10.355, 7.733], [8.846, 4.065, 11.996], [2.442, 7.147, 5.395], [4.506, 8.368, 6.094], [0.769, 9.697, 7.731], [0.193, 8.203, 5.632], [9.306, 9.392, 10.726], [9.255, 3.553, 14.823], [7.91, 7.113, 7.795], [4.909, 0.551, 8.682], [2.224, 8.631, 12.379], [7.689, 4.542, 8.365], [4.574, 1.805, 9.646], [3.37, 6.848, 7.927], [3.944, 10.419, 11.832], [8.076, 8.483, 10.135], [9.096, 3.106, 13.286], [0.856, 6.584, 23.536], [0.848, 2.582, 21.968], [0.856, 5.107, 22.152], [4.354, 1.33, 23.548], [9.584, 9.183, 20.329], [9.909, 5.253, 18.467], [2.606, 5.433, 23.968], [7.982, 10.275, 19.938], [6.77, 1.306, 18.88], [5.804, 10.468, 16.135], [6.103, 3.993, 22.442], [6.106, 0.181, 23.975], [0.852, 1.326, 23.548], [7.852, 10.36, 22.154], [2.584, 5.181, 16.607], [6.206, 9.241, 20.324], [3.021, 0.232, 16.474], [7.922, 1.974, 13.371], [7.869, 2.988, 19.762], [0.69, 8.042, 19.712], [7.854, 6.582, 23.539], [4.35, 7.83, 21.96], [0.854, 10.362, 22.146], [4.364, 4.302, 12.828], [2.603, 2.623, 23.922], [7.849, 2.583, 21.962], [0.927, 6.136, 19.371], [6.002, 5.3, 17.957], [6.106, 7.873, 23.916], [7.853, 1.331, 23.546], [4.355, 10.358, 22.159], [2.604, 3.991, 22.446], [9.289, 8.401, 16.04], [4.25, 9.23, 18.105], [2.595, 8.824, 20.169], [8.064, 1.694, 16.566], [6.104, 9.245, 22.444], [9.603, 9.247, 22.432], [3.209, 3.345, 16.512], [2.677, 0.11, 18.476], [9.125, 1.412, 19.899], [4.354, 6.578, 23.543], [2.598, 7.876, 23.913], [9.596, 2.627, 23.924], [7.85, 7.833, 21.953], [0.805, 2.501, 19.736], [9.656, 3.97, 20.268], [9.605, 5.438, 23.966], [4.353, 5.106, 22.153], [1.087, 8.982, 17.913], [9.604, 7.878, 23.903], [4.198, 2.763, 19.723], [4.35, 2.579, 21.963], [2.602, 9.244, 22.438], [10.337, 5.661, 16.542], [5.182, 7.813, 11.758], [2.49, 2.316, 18.146], [4.967, 6.391, 19.206], [9.949, 2.259, 16.2], [9.605, 0.183, 23.964], [6.104, 5.431, 23.967], [10.382, 3.209, 17.941], [1.112, 0.643, 19.592], [4.558, 8.209, 19.751], [2.599, 0.181, 23.967], [4.08, 0.87, 19.659], [7.853, 5.11, 22.151], [0.856, 7.832, 21.95], [6.101, 2.624, 23.917], [9.602, 3.995, 22.447], [4.784, 3.559, 17.869], [7.863, 4.544, 18.397], [1.323, 6.078, 15.504], [0.38, 9.166, 16.278], [5.061, 2.543, 12.231], [1.825, 2.481, 13.617], [1.33, 8.034, 15.309], [9.002, 10.263, 12.042], [2.491, 3.603, 20.345], [6.036, 3.689, 20.273], [3.97, 9.433, 14.311], [1.33, 5.086, 14.054], [2.426, 3.299, 11.909], [6.955, 0.594, 17.236], [7.852, 9.64, 17.972], [7.575, 0.709, 12.263], [6.039, 5.364, 12.549], [5.366, 5.299, 16.05], [8.298, 7.966, 17.379], [5.338, 9.504, 11.353], [4.253, 9.524, 16.107], [6.905, 7.018, 17.228], [4.32, 7.743, 16.202], [2.152, 0.674, 13.476], [6.287, 7.356, 14.329], [6.456, 9.951, 12.635], [3.57, 3.277, 14.456]]}, "structure_after_r2SCAN": {"cell_angstrom": [10.5, 10.5, 29.0], "elements": "O Si O O O Si Si Si Si O O Si O O Si O O Si O O O Si O O O O O Si Si Si O O O O O Si O Si O Si O O O Si Si O O O Si Si O O Si O Si O O O O O O Si O O Si O O O O O O Si Hf O O Hf O Hf O Hf O O Hf O Hf O O O O O Hf Hf Hf O O Hf O O O Hf O Hf O Hf O O O O Hf Hf Hf Hf O Hf O O O Hf O O O O O Hf O Hf O O O O Hf O O O O Hf O O O O O Hf O O Nb Ge O Nb O O O O O O O Ge O Ge O O Ge Ge Ge O O O O O O", "tags": "0001011010000111101011011110001101000101110000011001111010000110010101112222112111222211111122212211222211112211122221122121221111122111212222111111111111111111111111111", "positions_angstrom": [[9.705, 2.914, 5.107], [5.353, 4.503, 6.518], [2.316, 9.972, 5.632], [6.104, 3.848, 10.414], [0.91, 6.389, 7.448], [4.586, 6.843, 15.323], [5.315, 6.864, 13.05], [0.956, 6.766, 5.849], [1.452, 8.502, 10.881], [6.154, 0.969, 7.714], [7.594, 1.298, 5.545], [10.492, 2.656, 8.258], [0.578, 3.699, 7.162], [10.363, 8.387, 11.105], [5.541, 2.387, 10.753], [1.83, 7.279, 9.912], [1.775, 9.914, 10.113], [9.18, 1.547, 5.884], [5.371, 9.811, 9.685], [6.654, 5.392, 6.139], [-0.525, 0.56, 15.949], [2.848, 9.906, 13.025], [1.204, 1.643, 8.636], [-0.205, 2.496, 12.968], [3.869, 6.379, 13.855], [6.84, 1.409, 10.734], [9.021, 6.059, 10.031], [7.882, 5.614, 7.144], [3.874, 9.891, 6.169], [2.011, 6.292, 8.634], [0.534, 5.128, 11.307], [6.428, 6.354, 9.746], [5.508, 2.968, 6.001], [3.363, 5.386, 11.477], [10.183, 0.298, 5.534], [0.75, 9.684, 6.097], [4.953, 0.424, 5.466], [7.87, 7.06, 9.447], [9.308, 1.839, 7.482], [2.033, 4.666, 10.951], [9.787, 10.524, 9.622], [0.947, 2.813, 15.429], [0.666, 5.363, 5.025], [6.073, 1.426, 6.148], [3.725, 6.947, 6.331], [9.153, 5.271, 6.3], [5.13, 4.514, 8.139], [2.099, 4.796, 9.308], [9.626, 4.684, 10.649], [10.303, 4.247, 5.841], [4.221, 5.457, 5.874], [9.937, 3.472, 9.574], [0.804, 0.109, 9.034], [8.548, 7.442, 18.573], [6.292, 4.827, 9.204], [3.804, 10.355, 7.733], [8.675, 4.169, 11.88], [2.442, 7.147, 5.395], [4.506, 8.368, 6.094], [0.769, 9.697, 7.731], [0.193, 8.203, 5.632], [9.23, 9.437, 10.688], [8.872, 3.728, 14.716], [7.91, 7.113, 7.795], [4.909, 0.551, 8.682], [2.104, 8.609, 12.358], [7.689, 4.542, 8.365], [4.518, 1.828, 9.603], [3.37, 6.848, 7.927], [3.809, 10.438, 11.841], [8.003, 8.536, 10.096], [8.837, 3.231, 13.191], [0.056, 6.797, 23.512], [0.047, 2.795, 21.944], [0.055, 5.32, 22.128], [3.554, 1.543, 23.524], [8.799, 9.386, 20.3], [9.191, 5.459, 18.436], [1.805, 5.647, 23.944], [7.218, 10.486, 19.912], [6.11, 1.547, 18.802], [5.108, 10.74, 16.184], [5.303, 4.206, 22.418], [5.305, 0.395, 23.95], [0.052, 1.54, 23.524], [7.051, 10.574, 22.13], [1.896, 5.402, 16.675], [5.43, 9.483, 20.307], [2.268, 0.234, 16.36], [7.724, 2.044, 13.292], [7.105, 3.198, 19.756], [-0.074, 8.268, 19.671], [7.054, 6.796, 23.514], [3.55, 8.044, 21.936], [0.054, 10.575, 22.122], [4.21, 4.303, 12.891], [1.802, 2.837, 23.898], [7.049, 2.796, 21.938], [0.176, 6.364, 19.364], [5.297, 5.511, 18.019], [5.306, 8.086, 23.892], [7.053, 1.545, 23.522], [3.554, 10.571, 22.135], [1.804, 4.205, 22.422], [8.587, 8.658, 15.982], [3.544, 9.399, 18.064], [1.82, 9.052, 20.143], [7.532, 1.883, 16.516], [5.303, 9.458, 22.42], [8.803, 9.461, 22.408], [2.65, 3.637, 16.483], [1.965, 0.336, 18.375], [8.39, 1.629, 19.957], [3.554, 6.791, 23.519], [1.797, 8.089, 23.889], [8.796, 2.841, 23.9], [7.049, 8.046, 21.929], [-0.007, 2.674, 19.757], [8.89, 4.184, 20.246], [8.805, 5.651, 23.942], [3.553, 5.32, 22.129], [0.351, 9.165, 17.871], [8.804, 8.092, 23.879], [3.424, 2.931, 19.691], [3.55, 2.792, 21.939], [1.802, 9.457, 22.414], [9.608, 5.842, 16.515], [5.111, 7.814, 11.779], [1.924, 2.486, 18.031], [4.263, 6.645, 19.228], [9.432, 2.463, 16.151], [8.805, 0.397, 23.94], [5.304, 5.645, 23.942], [9.749, 3.419, 17.917], [0.359, 0.847, 19.445], [3.789, 8.442, 19.752], [1.799, 0.394, 23.943], [3.357, 1.034, 19.626], [7.053, 5.324, 22.127], [0.056, 8.046, 21.926], [5.3, 2.837, 23.893], [8.802, 4.208, 22.423], [4.138, 3.775, 17.911], [7.148, 4.741, 18.39], [0.647, 6.309, 15.551], [-0.289, 9.371, 16.217], [4.895, 2.586, 12.202], [1.539, 2.477, 13.594], [0.666, 8.246, 15.266], [8.897, 10.307, 12.0], [1.695, 3.759, 20.301], [5.27, 3.905, 20.26], [3.67, 9.564, 14.326], [0.777, 5.401, 14.08], [2.205, 3.293, 11.921], [6.366, 0.825, 17.17], [7.148, 9.83, 17.944], [7.456, 0.731, 12.22], [5.881, 5.39, 12.746], [4.677, 5.414, 16.091], [7.585, 8.169, 17.299], [5.203, 9.512, 11.39], [3.636, 9.648, 16.131], [6.191, 7.2, 17.174], [3.672, 7.851, 16.156], [1.842, 0.678, 13.346], [5.881, 7.458, 14.478], [6.339, 9.991, 12.64], [3.184, 3.378, 14.463]]}, "run_times": ["melt and quench of 2 cells with the learned potential PET-MAD, 64 runs (169 atoms): 3,325 to 6,371 s each on 4 vCPUs (AMD EPYC, Intel Xeon).", "r²SCAN relaxation, 128 runs (169 atoms): 109 to 1,990 s each on 16 vCPUs (AMD EPYC, Intel Xeon).", "HSE06 single point, 4 runs (169 atoms): 419 to 728 s each on 16 vCPUs (AMD EPYC, Intel Xeon)."]}